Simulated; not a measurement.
{"formula": "DyNiIn2", "space_group": "Cmcm", "property": "phonon-limited electrical resistivity", "method": {"name": "Harmonic phonons and their coupling to the electrons by linear response in r²SCAN, without spin–orbit coupling, and then the Boltzmann equation, whose result our own script scales to the converged plasma energy", "program": "our DFT code", "known_error": "In our tests it gave 0.35 to 1.6 times the measured resistivities of 37 compounds, and typically 0.85 times, but no crystal in those tests has 4f moments."}, "notes": ["The mesh of phonons stands for a supercell 13 Å wide. The electrons' smearing of 0.4 eV, with which the phonons were calculated, can hide a weak charge-density wave. For the sums over the Fermi surface, the phonons and their coupling were interpolated onto a much denser mesh.", "The resistivity that is given without an axis is the inverse of the conductivity's mean over directions, the mean free path is a mean too, and the plasma energy a root mean square.", "The 4f moments of Dy, which would scatter the carriers too, are left out.", "In our tests on 20 superconductors, λ in r²SCAN was typically 1.5 times the value inferred from experiment.", "The remaining notes are on the crystal's structure and ground state.", "Dy is calculated as trivalent, with its 4f electrons held in the core, so their moment and levels are left out. Its PAW file is pslibrary's, regenerated with an added f projector that was set by agreement with VASP."], "caution": "Some of these results are doubtful; see the notes after them.", "values": {"resistivity_300K_microohm_cm": 24, "resistivity_by_axis_300K_microohm_cm": {"a": 17, "b": 30, "c": 30}, "resistivity_rise_300K_percent_per_K": 0.35, "resistivity_77K_microohm_cm": 4.7, "resistivity_of_8nm_wire_along_best_of_three_axes_300K_microohm_cm": 30, "current_weighted_mean_free_path_300K_nm": 8.9, "drude_lifetime_300K_fs": 15, "electronic_thermal_conductivity_by_wiedemann_franz_300K_W_per_m_K": 31, "plasma_energy_eV": 3.7, "plasma_energy_by_axis_eV": {"a": 4.4, "b": 3.6, "c": 3.1}, "root_mean_square_fermi_speed_1e6_m_per_s": 0.52, "states_of_both_spins_at_fermi_level_per_eV_per_atom": 0.4, "electron_phonon_coupling_lambda": 0.27, "transport_electron_phonon_coupling": 0.29, "phonon_energy_below_which_half_of_the_transport_coupling_lies_meV": 11, "phonon_energy_below_which_half_of_the_resistivity_at_77K_lies_meV": 10}, "structure": {"cell": {"a": 4.305, "b": 10.418, "c": 7.29}, "sites": [["Dy", "4c", 0, 0.0678, 0.25], ["Ni", "4c", 0, 0.788, 0.25], ["In", "8f", 0, 0.3558, 0.0492]], "relaxed_in": "r²SCAN", "starting_structure": "a calculated one from the Materials Project"}, "ground_state": {"method": "r²SCAN", "program": "our DFT code", "energy_above_hull_meV_per_atom": 0, "magnetic_order_without_4f_moments": "none"}, "notes_on_the_results": {"notes": ["In μΩ cm, the resistivity is 1207 times the transport coupling, λ_tr, over the square of the plasma energy in eV, times 0.98 for how fully 300 K excites the phonons, and times 1.00 for the rest: the current favours the states that scatter least, and the bands change within kT of the Fermi level. The rise with temperature and the value at 77 K are by Ziman's formula, which at 77 K lay 10 to 80% above the full Boltzmann equation in our tests.", "The wire is a square one along a, the best of three directions at right angles, whose walls scatter every electron diffusely. Wires in other directions may differ: in our two tests on cubic metals, they gave up to 7% more in NiAl, and about twice as much in ReO₃.", "The mean free path isn't scaled to the converged plasma energy, and its convergence with the mesh for the Fermi surface wasn't checked. With an eighth of the points on the mesh for the Fermi surface, the resistivity comes out within 1%, and the wire's differs by under 1%. The full mesh's density of states is within 3% of the converged one. The phonons' own mesh wasn't refined. At q = (0, 0, 0.5), q = (0, 1, 0.5) and q = (0.5, 0.5, 0) in the reciprocal axes of the cell that is given, where a distortion would double the primitive cell, the phonons are merely interpolated, so an instability there could be missed."]}, "run_times": {"this_property": ["Our DFT code, r²SCAN single point, 2 runs (8 atoms): 14 s (72 k-points) and 41 s (540 k-points) on 4 vCPUs (Intel Xeon).", "Our DFT code, r²SCAN relaxation (8 atoms, 240 k-points, 2 steps): 9 s on 16 vCPUs (Intel Xeon).", "Our DFT code, r²SCAN DFPT electron–phonon coupling with its ground state, Boltzmann resistivity and Eliashberg equations (8 atoms, 324 k-points, 12-point q-mesh, 6,144-point fine k- and q-mesh): 99 min on 60 vCPUs (Intel Xeon).", "Together these used 99 vCPU-hours."]}}